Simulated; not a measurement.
{"formula": "CrNi2Pd", "space_group": "P4/mmm", "property": "magnetocrystalline anisotropy and orbital moments", "method": {"name": "r²SCAN with spin–orbit coupling, in the projected form, by second variation, summed by tetrahedra", "program": "dft", "known_error": "On 20 ferromagnetic metals in our tests, given their measured structures and orders, it had the measured easy direction for 16 and the anisotropy constant within a factor of two for 10, but another order can reverse its sign. r²SCAN has no unique form for spins that can tilt. On 60 random magnets with small cells, in the DFT code but with smearing, older PAW data and coarser k-meshes, the spin–orbit part in its multicollinear form, which we trust less, differed from the projected form's by a median of 21%, and had the other sign for 6. In the projected form, second variation came within 10% of self-consistent runs for 56 of the 58 of those that had both."}, "notes": ["The anisotropy is for 0 K, and includes the dipolar energy. We haven't tested the orbital moments against measurements.", "The remaining notes are on the crystal's structure and ground state.", "r²SCAN puts the magnetic metals Cr, Fe and Co too low in energy beside many of their compounds, so one that has been made can seem unstable, most of all where that element is among its competing phases.", "r²SCAN can give a metal moments that are too large, or that the real one lacks, and can choose the wrong order."], "caution": "Some of these results are doubtful; see the notes after them.", "values": {"anisotropy_constant_MJ_per_m3": -0.14, "anisotropy_energy_meV_per_magnetic_atom": -0.045, "easy_plane_at_right_angles_to": "c", "direction_is_clear_of_the_k_point_error": true, "spin_magnetisation_T": 0.16, "orbital_moments_μB": {"spins along c": {"Cr": 0.004, "Ni": 0.03, "Pd": 0.007}, "spins along a": {"Cr": 0.006, "Ni": 0.029, "Pd": 0.008}}}, "structure": {"cell": {"a": 3.686, "c": 3.649}, "sites": [["Cr", "1a", 0, 0, 0], ["Ni", "2e", 0, 0.5, 0.5], ["Pd", "1c", 0.5, 0.5, 0]], "relaxed_in": "r²SCAN", "starting_structure": "a calculated one from the Alexandria database"}, "ground_state": {"method": "r²SCAN", "program": "dft", "energy_above_hull_meV_per_atom": 86, "magnetic_order": "ferrimagnetic"}, "notes_on_the_results": {"notes": ["In the calculated order, spins are opposed in all of the Cr–Cr pairs at 3.65 Å and in all at 3.69 Å. The real crystal's pattern can be another.", "Spin–orbit coupling is added to the collinear state by second variation. In r²SCAN the spin moments within atomic spheres are Cr 3.01 and −3.11; Ni 0.38; Pd 0.08 μB. The magnetic atoms are taken to be those of Cr.", "The spins lie in the plane at right angles to c. Along c they cost 0.045 meV per magnetic atom more, so K = −0.144 MJ/m³, to within about 0.030 from the k-points and how they are summed.", "In meV per magnetic atom, the energy along a less that along c is made of −0.043 from spin–orbit coupling in second variation with smearing, +0.000 from removing the smearing and −0.002 from the dipolar fields between the atoms (without a sample's shape). Half the change in each element's spin–orbit energy is Cr +0.074, Ni −0.131, Pd +0.017. That splits what two elements cause together equally between them, and would add up to the first part if second order were exact.", "Orbital moments are means over a site's atoms, projected on orthogonalised (Löwdin) atomic orbitals, in second variation, and positive where parallel to the atom's spin.", "The anisotropy field 2|K|/M would be 2.28 T, but no field, magnetic hardness or energy product is given as a value where μ₀M is under 0.2 T.", "The elements' parts nearly cancel, so second variation may be far off a self-consistent result.", "The dipolar part is summed over the spin density of the run without spin–orbit coupling. It leaves out each atom's field on itself, taking an atom to be all the points that lie nearest to it.", "In its projected form, r²SCAN sees the spin density only along the direction that is being tested, so a tilt of the spins away from that direction has no exchange field.", "The finest k-mesh has 9,261 points. The directions' energies are summed on it by tetrahedra, which have no smearing but converge more slowly with the k-mesh. The density, the spin and orbital moments and the elements' shares have a Gaussian smearing of 0.1 eV. The PAW data and the cutoff, of 528 eV, are the defaults of the DFT code."]}, "run_times": {"this_property": ["r²SCAN single point (8 atoms, 7×7×7 k-mesh, spin-polarised): 16 s on 4 vCPUs (Intel Xeon).", "NumPy and SciPy, dipolar sum over the spin density: 4 s on 4 vCPUs (Intel Xeon).", "r²SCAN single point with force-theorem magnetic anisotropy, continued from the converged state, 2 runs (8 atoms, 7×7×7 k-mesh, spin-polarised): 2.5 min (14×14×14 k-mesh for the non-self-consistent bands) and 5.7 min (21×21×21 k-mesh for the non-self-consistent bands) on 4 vCPUs (Intel Xeon).", "Together these used 34 vCPU-minutes."]}}